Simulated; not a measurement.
{"formula": "Ge8Te7Se", "space_group": "R3m", "property": "point defect", "of": {"defect": "Pm on Ge's site", "site": ["Ge", "9b", 0.1654, 0.8346, 0.334]}, "method": {"name": "HSE06 supercell at one k-point, with the atoms held where r²SCAN+rVV10 left them after a search in PBEsol, and corrected for its size, with the 4f electrons of Pm held in the core, as many as Pm³⁺ has", "program": "VASP 6.6.1, with our DFT code for the band gap and the permittivities, and pydefect 0.10.1 for the correction", "known_error": "This sort of defect wasn't checked systematically, but donors' levels deeper than 0.1 eV were 0.3 eV from measured ones on average, and anion vacancies' 0.5 eV; any level at which the 4f shell of Pm gains or loses an electron is missing, and so is any charge that needs one."}, "notes": ["The 4f electrons of Pm are held in the core, so any band edge, level or trapping that they would bring is left out.", "A DX centre isn't ruled out, since the search has missed that deep state of charge −1 in other such donors. Only the nearest neighbours are listed, so longer bonds may be left out.", "A shallow level's depth isn't the hybrid's own, since the model takes its mass and permittivity from the study in r²SCAN."], "caution": "Some of these results are doubtful; see the notes after them.", "structure": {"cell": {"a": 8.284, "c": 21.624}, "sites": [["Ge", "3a", 0, 0, 0], ["Ge", "3a", 0, 0, 0.4993], ["Ge", "9b", 0.1585, 0.8415, 0.8318], ["Ge", "9b", 0.1654, 0.8346, 0.334], ["Te", "3a", 0, 0, 0.2663], ["Te", "9b", 0.1665, 0.8335, 0.0991], ["Te", "9b", 0.1666, 0.8334, 0.5991], ["Se", "3a", 0, 0, 0.7716]], "relaxed_in": "r²SCAN+rVV10", "starting_structure": "an ordered model of a disordered alloy, made by putting other elements into a structure from the Materials Project or the Crystallography Open Database and relaxing it with the learned potential PET-OMat"}, "values": {"host_band_gap_eV": 0.62, "stable_charges": [1, 0], "transition_levels": [{"charges": "+1/0", "above_valence_band_eV": 0.62, "below_conduction_band_eV": 0.0, "kind": "shallow donor"}]}, "ground_state": {"method": "r²SCAN+rVV10", "program": "our DFT code", "energy_above_hull_meV_per_atom": 37, "magnetic_order": "none"}, "notes_on_the_results": {"notes": ["Charges from +1 to −1 were calculated, in a supercell of 64 atoms whose images lie 12.0 Å apart. There, at one mean-value k-point, away from Γ, VASP relaxed eleven defect structures with PBEsol, and then, with r²SCAN+rVV10, the best at each charge that the defect held. A relaxation stops, often at its first step in the second functional, once it is predicted to gain under 4 meV more in the first or 8 meV in the second, and that gain is counted. One that runs out of steps may have up to 50 meV left. The size correction (after Kumagai and Oba) uses a static permittivity of 32 to 88 by axis, from our DFT code's perturbation theory with r²SCAN. That functional gives this crystal a direct gap of only 0.50 eV, so the permittivity is a rough one, from a coarse k-mesh that avoids the points of high symmetry. Of three sites it is on the one that is lowest at a charge of +1, by 0.02 and 0.07 eV in PBEsol. Its other charges were started only there, and on another site its levels may differ. Of the four sites that Ge has, only three were calculated.", "VASP then ran HSE06 on three of the defect's structures and on the perfect cell, with the atoms held. Those are the states that were stable in r²SCAN or might become so, and the hybrid hasn't tested any other charge. The valence-band top is the perfect cell's highest level, moved by r²SCAN's step from its k-point to the true top, and the gap of 0.6 eV is HSE06's by our DFT code. These values leave out spin–orbit coupling, which narrows the ground state's gap by 0.08 eV.", "As the Fermi level rises through the gap, the defect's charge goes from +1 to 0. (+1/0) is shallow: no deeper state of its electron was found, and a hydrogen-like model with a calculated band mass of 0.22 free-electron masses binds it by under 0.01 eV. No negative state was found to be stable in the gap (though the crossing (+1/−1) lies only 0.15 eV inside the conduction band).", "Counting from the valence-band top, the study from r²SCAN+rVV10's energies, in the same gap, has (+1/0) shallow, under 0.01 eV from the conduction-band bottom by a hydrogen-like model.", "At a charge of +1, it has 1 Se at 2.89 Å and 5 Te at 3.05 to 3.22 Å, where Ge had 5 Te at 2.79 to 3.20 Å and 1 Se at 3.30 Å, and lies 0.5 Å off the site.", "In HSE06 some of the charge is in a band at a charge of 0, so that state is left out.", "These further numbers aren't settled. A state at a charge of 0 isn't counted, since some of the charge is in a band. If it is counted, then by HSE06's own states, at +1, 0 and −1, (+1/0) lies 0.35 eV inside the conduction band. The energy of so spread an electron depends on the cell. At its one k-point, the perfect crystal's lowest empty level lies 0.40 eV above the conduction-band bottom, and the electron gains up to 0.08 eV by exchange with itself.", "The remaining notes are on the crystal's structure and ground state.", "In r²SCAN+rVV10, a gap as narrow as this crystal's is often half the real one, or less."]}, "run_times": {"this_property": ["Our DFT code, r²SCAN single point (16 atoms, 3×3×3 k-mesh): 13 s on 4 vCPUs (Intel Xeon 6975P-C).", "Our DFT code, r²SCAN single point (16 atoms, 98 k-points): 8 s on 16 vCPUs (AMD EPYC).", "Our DFT code, r²SCAN single point with band energies (16 atoms, 4×4×4 k-mesh, bands at 51 k-points): 17 s on 16 vCPUs (AMD EPYC).", "Our DFT code, r²SCAN single point with band energies, 4 runs (16 atoms, 4×4×4 k-mesh): from 19 s (bands at 4 k-points) to 55 s (bands at 25 k-points) on 4 vCPUs (Intel Xeon), summing to 2.6 min.", "Our DFT code, HSE06 single point with band energies (16 atoms, 50 k-points, bands at 3 k-points): 10 min on 16 vCPUs (Intel Xeon).", "Our DFT code, r²SCAN DFPT permittivity and Born charges with their ground state (16 atoms, 25 k-points): 45 min on 4 vCPUs (Intel Xeon Platinum 8488C).", "Our DFT code, r²SCAN DFPT Γ-point phonons with their ground state (16 atoms, 25 k-points): 39 min on 16 vCPUs (Intel Xeon).", "pydefect, finite-size charge corrections, 12 runs: 2 to 4 s each on 4 vCPUs, summing to 31 s.", "Its runs, timed or not, include those on the perfect crystal, and the semilocal search for the defect's structures."]}}